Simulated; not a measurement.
{"formula": "Cu2GaCrO4", "space_group": "P-3m1", "property": "surface energy and band edges", "of": {"face": "(1 0 -1 1)", "termination": "half a plane of Ga, with O at 0.64 Å beneath it as cut"}, "method": {"name": "r²SCAN+U (U = 1 eV on Cr) on a slab", "program": "dft"}, "notes": ["The cut leaves half of one plane on each side, and a face that ends in a whole plane can have very different values.", "The cut breaks 8.6 Ga–O (1.99 Å) and 5.8 Cr–O (1.99 Å) bonds per nm², for the two new faces together.", "With a U, the d or f electrons at a face may have several states, and no other was sought.", "The slab is bare and stoichiometric. A learned potential (PET-OMat) chose its cut and starting positions, from which r²SCAN+U relaxed it, with its middle held.", "The remaining notes are on the crystal's structure and ground state.", "In our tests on oxides, the gap in r²SCAN with a U missed measured ones by 0.5 eV on average, and was about as often too wide as too narrow.", "r²SCAN+U can choose the wrong magnetic order, or give one to a crystal that really has none."], "caution": "Some of these results are doubtful; see the notes after them.", "values": {"surface_energy_J_per_m2": null, "ionisation_energy_eV": null, "electron_affinity_eV": null}, "structure": {"cell": {"a": 2.969, "c": 11.415}, "sites": [["Cu", "2d", "1/3", "2/3", 0.2505], ["Ga", "1a", 0, 0, 0], ["Cr", "1b", 0, 0, 0.5], ["O", "2d", "1/3", "2/3", 0.0883], ["O", "2d", "1/3", "2/3", 0.4112]], "relaxed_in": "r²SCAN+U (U = 1 eV on Cr)", "starting_structure": "a calculated one from the Open Quantum Materials Database", "slab": {"atoms": 224, "thickness_A": 17.6, "surface_cell": {"a": 5.93, "b": 23.41, "gamma": 90.0}}}, "ground_state": {"method": "r²SCAN+U", "program": "dft", "energy_above_hull_meV_per_atom": 0, "magnetic_order": "antiferromagnetic"}, "notes_on_the_results": {"notes": ["The slab, or the cell that it's set against, may not have kept the crystal's state of spins and orbitals, since the slab has under a quarter of that cell's gap. So its figures are unreliable, and none is given as a value.", "The remaining notes are on the crystal's structure and ground state.", "In its magnetic order, a distortion shifts atoms by up to 0.01 Å, which is averaged out in the structure that is given."], "on_the_method": {"known_error": "None applies, since it gives no value."}}, "run_times": {"this_property": ["The learned potential PET-OMat, first guess at the structure, which DFT may not use (32 atoms): 8 s on 4 vCPUs (AMD EPYC).", "The learned potential PET-OMat, screening and relaxations of candidate slabs, 6 runs: from 8 s (at most 96 atoms) to 8.4 min (at most 179 atoms, 7 faces) on 16 vCPUs, summing to 22 min.", "r²SCAN+U relaxation in a fixed cell, 9 runs (spin-polarised, cell with vacuum): from 50 s (64 atoms, 6 k-points, 4 steps) to 7.8 min (224 atoms, 4 k-points, 3 steps) on 16 vCPUs (AMD EPYC), summing to 44 min.", "r²SCAN+U relaxation in a fixed cell, 2 runs (14 k-points, spin-polarised, cell with vacuum, 4 steps): 12 min (160 atoms) and 24 min (224 atoms) on 32 vCPUs.", "r²SCAN+U single point, 12 runs (spin-polarised): from 19 s (32 atoms, 40 k-points) to 12 min (224 atoms, 10 k-points, cell with vacuum) on 16 vCPUs (AMD EPYC), summing to 62 min.", "r²SCAN+U single point, 3 runs (spin-polarised, cell with vacuum): from 9.2 min (224 atoms, 10 k-points) to 28 min (224 atoms, 30 k-points) on 32 vCPUs (AMD EPYC), summing to 55 min.", "r²SCAN+U single point with band energies, 4 runs (spin-polarised): from 11 s (32 atoms, 25 k-points, bands at 1 k-point) to 21 min (224 atoms, 10 k-points, bands at 14 k-points, cell with vacuum) on 16 vCPUs (AMD EPYC), summing to 38 min.", "r²SCAN+U single point with band energies (224 atoms, 10 k-points, bands at 13 k-points, spin-polarised, cell with vacuum): 20 min on 32 vCPUs (AMD EPYC).", "HSE06 single point with band energies (32 atoms, 25 k-points, bands at 4 k-points, spin-polarised): 2.2 min on 16 vCPUs (AMD EPYC).", "HSE06 single point (64 atoms, 6 k-points, spin-polarised, cell with vacuum): 6.6 min on 16 vCPUs (AMD EPYC).", "Together these used 106 vCPU-hours.", "These runs were for 5 cuts of its faces together."]}}